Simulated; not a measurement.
{"formula": "Fe2Ni8Sn", "space_group": "C2/m", "property": "magnetocrystalline anisotropy and orbital moments", "method": {"name": "r²SCAN with spin–orbit coupling, in the projected form, by second variation, summed by tetrahedra", "program": "dft", "known_error": "On 20 ferromagnetic metals in our tests, given their measured structures and orders, it had the measured easy direction for 16 and the anisotropy constant within a factor of two for 10, but another order can reverse its sign. r²SCAN has no unique form for spins that can tilt. On 60 random magnets with small cells, in the DFT code but with smearing, older PAW data and coarser k-meshes, the spin–orbit part in its multicollinear form, which we trust less, differed from the projected form's by a median of 21%, and had the other sign for 6. In the projected form, second variation came within 10% of self-consistent runs for 56 of the 58 of those that had both."}, "notes": ["The anisotropy field is 2K/M, the magnetic hardness is √(K/μ₀M²), and the bound on the energy product is for a coercivity as large as that field.", "The anisotropy is for 0 K, and includes the dipolar energy. We haven't tested the orbital moments against measurements.", "An element's sites are numbered as they come in the structure.", "The remaining notes are on the crystal's structure and ground state.", "r²SCAN puts the magnetic metals Cr, Fe and Co too low in energy beside many of their compounds, so one that has been made can seem unstable, most of all where that element is among its competing phases.", "r²SCAN can give a metal moments that are too large, or that the real one lacks, and can choose the wrong order."], "caution": "Some of these results are doubtful; see the notes after them.", "values": {"anisotropy_constant_MJ_per_m3": 0.075, "anisotropy_energy_meV_per_magnetic_atom": 0.006, "easy_axis": "b", "hard_axis": "[102]", "direction_is_clear_of_the_k_point_error": true, "anisotropy_field_T": 0.2, "magnetic_hardness_parameter": 0.32, "bound_on_the_energy_product_kJ_per_m3": 119, "spin_magnetisation_T": 0.95, "orbital_moments_μB": {"spins along b": {"Fe": 0.053, "Ni1": 0.041, "Ni2": 0.035, "Ni3": 0.035, "Ni4": 0.033}, "spins along [−0.35 0 1]": {"Fe": 0.054, "Ni1": 0.043, "Ni2": 0.045, "Ni3": 0.031, "Ni4": 0.038}}}, "structure": {"cell": {"a": 12.897, "b": 3.6, "c": 5.697, "beta": 105.81}, "sites": [["Fe", "4i", 0.2742, 0, 0.352], ["Ni", "4i", 0.0951, 0, 0.4669], ["Ni", "4i", 0.1852, 0, 0.9104], ["Ni", "4i", 0.3547, 0, 0.801], ["Ni", "4i", 0.4522, 0, 0.2857], ["Sn", "2a", 0, 0, 0]], "relaxed_in": "r²SCAN", "starting_structure": "a calculated one from the Alexandria database"}, "ground_state": {"method": "r²SCAN", "program": "dft", "energy_above_hull_meV_per_atom": 78, "magnetic_order": "ferromagnetic"}, "notes_on_the_results": {"notes": ["Spin–orbit coupling is added to the collinear state by second variation. In r²SCAN the spin moments within atomic spheres are Fe 3.11, Ni1 0.71, Ni2 0.65, Ni3 0.58, Ni4 0.52 μB. The magnetic atoms are taken to be those of Fe, Ni1, Ni2, Ni3 and Ni4.", "The easiest direction is b. Spins along [−0.35 0 1] cost 0.0060 meV per magnetic atom more, and along [102], the hardest, 0.0403. The barrier between the first two is K = 0.075 MJ/m³, to within about 0.017 from the k-points and how they are summed.", "In meV per magnetic atom, the energy along [−0.35 0 1] less that along b is made of +0.0001 from spin–orbit coupling in second variation with smearing, +0.0020 from removing the smearing and +0.0039 from the dipolar fields between the atoms (without a sample's shape). Half the change in each element's spin–orbit energy is Fe +0.0016, Ni +0.0014, Sn −0.0020. That splits what two elements cause together equally between them, and would add up to the first part if second order were exact. Here the shares add up to +0.0010, which is far from it, so they are at best a rough guide to which element causes the anisotropy.", "Orbital moments are means over a site's atoms, projected on orthogonalised (Löwdin) atomic orbitals, in second variation, and positive where parallel to the atom's spin.", "The elements' parts add up to far more than the first part, as second order isn't enough, so second variation may be far off a self-consistent result.", "The dipolar part is summed over the spin density of the run without spin–orbit coupling. It leaves out each atom's field on itself, taking an atom to be all the points that lie nearest to it.", "In its projected form, r²SCAN sees the spin density only along the direction that is being tested, so a tilt of the spins away from that direction has no exchange field.", "The finest k-mesh has 2,688 points. The directions' energies are summed on it by tetrahedra, which have no smearing but converge more slowly with the k-mesh. The density, the spin and orbital moments and the elements' shares have a Gaussian smearing of 0.1 eV. The PAW data and the cutoff, of 561 eV, are the defaults of the DFT code."]}, "run_times": {"this_property": ["r²SCAN single point (11 atoms, 336 k-points, spin-polarised): 20 s on 8 vCPUs (Intel Xeon).", "NumPy and SciPy, dipolar sum over the spin density: 3 s on 8 vCPUs (Intel Xeon).", "r²SCAN single point with force-theorem magnetic anisotropy, continued from the converged state (11 atoms, 336 k-points, 2,688-point k-mesh for the non-self-consistent bands, spin-polarised): 3.8 min on 8 vCPUs (Intel Xeon).", "Together these used 34 vCPU-minutes."]}}